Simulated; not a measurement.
{"formula": "CuGa3", "space_group": "P4/mmm", "property": "optical response and colour of a metal", "method": {"name": "r²SCAN", "program": "dft", "known_error": "In our tests on 21 metals, its reflectance near 633 nm missed the measured one by 4 percentage points in the median, but by 19 to 28 in copper, TiN and AuAl₂, and in an earlier test by 38 in VN."}, "notes": ["The spectrum is that of independent particles, without local fields or spin–orbit coupling. The free electrons' damping isn't calculated, but taken as 0.1 eV. The transitions between bands are smeared by 0.1 eV, and their lifetimes, which would smooth peaks and dips, are left out.", "A reflectance is a flat surface's at normal incidence, and the colour is that of its mirror reflection in daylight. They and ε are means over polarisations. The film is free-standing and has that mean ε, and the sunlight is AM1.5G. The sphere is far smaller than the wavelength, and a value for a range is a mean over photon energy.", "r²SCAN puts the filled d bands of Cu too high, so any transitions from them begin too low, in a true metal by some tenths of an eV.", "The lowest plasmon is taken as the first energy at which ε₁ rises through zero with an ε₂ under 2, or under 5 if that zero is sharp. The strongest peak of energy loss can lie far higher. Over 8 eV ε₁ often grazes zero, so the plasmon can be many eV wide, and another zero could have counted. Its energy hasn't been tested against measurement."], "values": {"unscreened_plasma_energy_of_free_electrons_eV": 9.91, "least_unscreened_plasma_energy_over_polarisations_eV": 8.18, "polarisation_of_plasmon_and_onset": "across c", "lowest_plasmon_eV": 14.31, "interband_onset_eV": null, "reflectance_percent": {"450 nm": 88, "550 nm": 86, "633 nm": 87, "650 nm": 87}, "permittivity_at_633_nm": {"ε1": -47, "ε2": 28}, "interband_ε2": {"0.5 eV": 97, "0.75 eV": 58, "1 eV": 70, "1.25 eV": 80, "1.5 eV": 57, "2 eV": 26, "3 eV": 7.5, "5 eV": 3.2}, "plasmonic_quality_−ε1/ε2_at_633_nm": 1.7, "colour_CIELAB": {"L*": 95, "a*": 0, "b*": -1, "C*": 1}, "sunlight_absorbed_by_an_opaque_piece_percent": 13, "daylight_through_a_10_nm_film_percent": 9, "width_of_hyperbolic_range_eV": 0.0, "absorption_of_a_small_sphere_in_water_um2_per_um3": {"400 to 700 nm": 3.7, "700 to 1350 nm": 1.1}, "mean_interband_ε2_from_800_to_2500_nm": 69}, "structure": {"cell": {"a": 2.818, "c": 7.784}, "sites": [["Cu", "1a", 0, 0, 0], ["Ga", "1b", 0, 0, 0.5], ["Ga", "2h", 0.5, 0.5, 0.2174]], "relaxed_in": "r²SCAN", "starting_structure": "a calculated one from the Alexandria database"}, "ground_state": {"method": "r²SCAN", "program": "dft", "energy_above_hull_meV_per_atom": 140, "magnetic_order": "none"}, "notes_on_the_results": {"notes": ["The free electrons' plasma energy is 9.91 eV (10.7 across c and 8.2 along c). The plasmon is given for light polarised across c, where the crystal conducts best. With the transitions between bands, the lowest plasmon lies at 14.31 eV, where that polarisation's ε₁ rises through zero and ε₂, with the free electrons' part, is 0.23.", "Up to 8 eV, the mean ε₂ of the transitions between bands has a local peak of 82 at 1.2 eV. For light polarised across c, the ε₂ of the transitions between bands is already over 1 at 0.3 eV, the lowest energy that is looked at, so no onset is given. A clear window, in which it stays under 1 just above the plasmon, is looked for only where the plasmon lies under 5 eV.", "At 633 nm, depending on the polarisation, it reflects 89% across c and 83% along c, a contrast of 6 points.", "The absorption of a small sphere of it in water has no strong, clear peak between 0.5 and 5 eV, but rises to 57 μm² per μm³ by 5 eV. The sphere's plasmon needs ε₁ near −3.5 and a small ε₂.", "The remaining notes are on the crystal's structure and ground state.", "Another structure of this formula, one from Alexandria in space group Immm, lies 98 meV per atom below the crystal."]}, "run_times": {"this_property": ["r²SCAN single point with independent-particle optics (4 atoms, 968 k-points, 484-point k-mesh for the optics, 51 bands, k·p interpolation between the k-points): 59 s on 4 vCPUs (Intel Xeon)."]}}